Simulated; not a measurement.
{"formula": "Ba2InGa3Ge4", "space_group": "P-4m2", "property": "electric field gradients and quadrupole couplings", "method": {"name": "r²SCAN", "program": "dft", "known_error": "In our tests on 74 crystals, 83 quadrupole couplings of various elements lay typically 10% from the measured ones, and within 25% four times in five, though small ones can be far off."}, "notes": ["The gradients are for atoms at rest. Vzz is the tensor's principal value of largest size. A coupling is the size of eQVzz/h, for the isotope's tabulated quadrupole moment Q (Stone, IAEA, INDC(NDS)-0833, 2021). A site's number counts its element's sites in the structure's order.", "Spin–orbit coupling is left out, which can move the gradients at and beside In. In our tests it moved some heavy elements' by next to nothing, and Bi's in Bi₂Se₃ by over half."], "caution": "Some of these results are doubtful; see the notes after them.", "structure": {"cell": {"a": 4.878, "c": 10.1}, "sites": [["Ba", "2g", 0, 0.5, 0.2603], ["In", "1a", 0, 0, 0], ["Ga", "1b", 0.5, 0.5, 0], ["Ga", "2g", 0, 0.5, 0.6112], ["Ge", "1c", 0.5, 0.5, 0.5], ["Ge", "1d", 0, 0, 0.5], ["Ge", "2g", 0, 0.5, 0.868]], "relaxed_in": "r²SCAN", "starting_structure": "a calculated one from the Alexandria database"}, "values": {"sites": {"Ba": {"Vzz_1e21_V_per_m2": 0.56, "asymmetry": 0.8, "isotope": "137Ba", "quadrupole_coupling_size_MHz": 3.2, "highest_NQR_line_MHz": 1.76}, "In": {"Vzz_1e21_V_per_m2": -5.38, "asymmetry": 0.0, "isotope": "115In", "quadrupole_coupling_size_MHz": 100, "highest_NQR_line_MHz": 16.7}, "Ga1": {"Vzz_1e21_V_per_m2": -4.3, "asymmetry": 0.0, "Vzz_axis": "along c", "isotope": "69Ga", "quadrupole_coupling_size_MHz": 17.8, "highest_NQR_line_MHz": 8.88}, "Ga2": {"Vzz_1e21_V_per_m2": -0.72, "asymmetry": 0.15, "Vzz_axis": "along c (towards a neighbouring Ge)", "isotope": "69Ga", "quadrupole_coupling_size_MHz": 2.99, "highest_NQR_line_MHz": 1.5}, "Ge1": {"Vzz_1e21_V_per_m2": -11.5, "asymmetry": 0.0, "isotope": "73Ge", "quadrupole_coupling_size_MHz": 54.5, "highest_NQR_line_MHz": 9.08}, "Ge2": {"Vzz_1e21_V_per_m2": -11.4, "asymmetry": 0.0, "isotope": "73Ge", "quadrupole_coupling_size_MHz": 54.0, "highest_NQR_line_MHz": 9.01}, "Ge3": {"Vzz_1e21_V_per_m2": 1.68, "asymmetry": 0.8, "isotope": "73Ge", "quadrupole_coupling_size_MHz": 7.97, "highest_NQR_line_MHz": 1.26}}}, "ground_state": {"method": "r²SCAN", "program": "dft", "energy_above_hull_meV_per_atom": 89, "magnetic_order": "none"}, "notes_on_the_results": {"notes": ["By Löwdin's projections, Ga1's p orbital along the axis of Vzz holds 0.69 electrons, and the two across it 0.56 each on average; Ga2's p orbital along the axis of Vzz holds 0.68 electrons, and the two across it 0.68 each on average. These counts move charge from anions to cations, so they compare only between sites with like neighbours, and to about 0.03 electron. In our tests an imbalance of under 0.2 electron followed the gradient poorly.", "At Ba, In, Ge1, Ge2 and Ge3, a coarser mesh of k-points may change the gradient by up to a quarter, or by 0.04 × 10²¹ V/m² where it is small."]}, "run_times": {"this_property": ["r²SCAN single point with electric field gradients, 2 runs (10 atoms): 17 s (810 k-points) and 25 s (1,620 k-points) on 16 vCPUs (AMD EPYC).", "r²SCAN single point (10 atoms, 384 k-points): 45 s on 4 vCPUs (AMD EPYC).", "Together these used 14 vCPU-minutes."]}}